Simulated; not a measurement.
{"formula": "Li3AlN2", "space_group": "Ia-3", "property": "point defect", "of": {"defect": "Al on Li's site"}, "method": {"name": "r²SCAN supercell at one k-point, searched from several starting structures in PBEsol, corrected for its size, and set against HSE06's band edges", "program": "VASP 6.6.1, with our DFT code for the band edges and the permittivity, and pydefect 0.10.1 for the correction"}, "notes": ["Charges from +2 to 0 were calculated, in a supercell of 96 atoms whose images lie 9.4 Å apart. There, at one mean-value k-point, away from Γ, VASP relaxed ten defect structures with PBEsol, and then, with r²SCAN, the best at each charge that the defect held. A relaxation stops, often at its first step in the second functional, once it is predicted to gain under 4 meV more in the first or 8 meV in the second, and that gain is counted. One that runs out of steps may have up to 50 meV left. The size correction (after Kumagai and Oba) uses a static permittivity of 9.0.", "Aligned by the mean electrostatic potential, HSE06's valence-band top lies 0.64 eV below r²SCAN's, and its conduction-band bottom 0.07 eV below r²SCAN's, whose gap is 3.57 eV with the supercell's settings. Unless it is said below, a deep level stays put while those edges move, so its depth changes by that edge's shift.", "The remaining notes are on the crystal's structure and ground state.", "The gap in r²SCAN is typically 20 to 30% too narrow, by our tests."], "caution": "Some of these results are doubtful; see the notes after them.", "values": {"host_band_gap_eV": 4.15, "stable_charges": [2, 1], "further_charges_may_be_stable": true, "transition_levels": [{"charges": "+2/+1", "above_valence_band_eV": null, "below_conduction_band_eV": null}], "formation_energy_with_fermi_level_at_valence_band_top_eV": {"+2": -3.54, "+1": null}, "formation_energy_with_fermi_level_in_mid_gap_eV": 0.61, "growth_for_these_energies": {"favours_the_defect": "most", "chemical_potentials_from_elements_at_0_K_eV": {"Al": -0.55, "Li": 0.0}, "in_equilibrium_with": ["elemental Li", "solid AlN from the Materials Project"]}, "opposite_growth": {"chemical_potentials_from_elements_at_0_K_eV": {"Al": -3.16, "Li": -0.25}, "in_equilibrium_with": ["N₂ gas at 1000 K and 1 bar", "solid Li₃N from the Materials Project"], "adds_to_formation_energy_eV": 2.35}}, "structure": {"cell": {"a": 9.425}, "sites": [["Li", "48e", 0.1112, 0.1515, 0.3757], ["Al", "16c", 0.1154, 0.1154, 0.1154], ["N", "8a", 0, 0, 0], ["N", "24d", 0.217, 0, 0.25]], "relaxed_in": "r²SCAN", "starting_structure": "a measured one from the Crystallography Open Database"}, "ground_state": {"method": "r²SCAN", "program": "our DFT code", "energy_above_hull_meV_per_atom": 0, "magnetic_order": "none"}, "notes_on_the_results": {"notes": ["The level (+2/+1) isn't settled: at a charge of +1, the search for a trapped electron found only one that has at most a quarter of its orbital on any one atom, and whose depth this method can't give. Whatever that state's energy, the charges +2 and 0 cross 4.02 eV above the valence-band top and 0.13 eV below the conduction-band bottom.", "At a charge of +2, it has 4 N at 1.92 Å, 4 Li at 2.38 to 2.43 Å and 1 Al at 2.53 Å, where Li had 4 N at 2.05 to 2.15 Å, 4 Li at 2.26 Å and 1 Al at 2.48 Å. At a charge of 0, it has 4 N at 2.03 to 2.11 Å and 4 Li at 2.32 to 2.47 Å, where Li had 4 N at 2.05 to 2.15 Å, 4 Li at 2.26 Å and 1 Al at 2.48 Å (of which 1 Al is now 2.71 Å away).", "No run was made at a negative charge, since the search stops where PBEsol shows no level of the defect's own for more electrons, so such a state isn't ruled out.", "These further numbers aren't settled. A state at a charge of +1 isn't counted, since a carrier might trap itself more deeply. If it is counted, then by r²SCAN's own states, at +2, +1 and 0, (+2/+1) lies 0.35 eV below the conduction-band bottom. At a charge of +1 the search for a trapped electron found one that is bound by 0.76 eV, but only 14% of it lies on its leading atom. The distortion that traps the electron costs 1.06 eV, so that its light would peak at 2.33 eV.", "Whether a charge more negative than +1 is stable isn't known, since that turns on an energy that this method can't give.", "These numbers aren't settled, and are only for information. With the Fermi level at the valence-band top, the formation energy came out at 0.36 eV or less at a charge of +1 and 4.49 eV at 0. A bound isn't a run's energy, but that of the next charge with a weakly bound carrier added.", "N₂ is taken as no richer than at 1000 K and 1 bar, and all else is at 0 K. With the Fermi level less than 1.77 eV above the valence-band top its energy is below zero, so it would form until it had pushed the Fermi level back.", "Only the nearest neighbours are listed, so longer bonds may be left out. HSE06 often makes so wide a gap too narrow, by a few tenths of an eV or, in the widest, by over 2 eV, so levels may lie further from one edge or both than is given, and one just inside the true gap may be missed. The edges' error also passes into the formation energies of charged states, and of those with a shallow or localised carrier."], "on_the_method": {"known_error": "This sort of defect wasn't checked systematically, but donors' levels deeper than 0.1 eV were 0.4 eV from measured ones on average, and anion vacancies' 0.6 eV; formation energies were 0.5 eV off for Schottky and Frenkel pairs, nearly all in halides, and a like calculation of neutral oxygen vacancies was 0.8 eV off."}}, "run_times": {"this_property": ["Our DFT code, r²SCAN single point (48 atoms, 3×3×3 k-mesh): 11 s on 4 vCPUs (Intel Xeon Platinum 8488C).", "Our DFT code, HSE06 single point with band energies (48 atoms, 3×3×3 k-mesh, bands at 2 k-points): 88 s on 16 vCPUs (Intel Xeon).", "Our DFT code, r²SCAN single point with band energies (48 atoms, 4×4×4 k-mesh, bands at 4 k-points): 7 s on 16 vCPUs (Intel Xeon).", "Our DFT code, r²SCAN DFPT Γ-point phonons, permittivity and Born charges with their ground state (48 atoms, 3×3×3 k-mesh, further k-points of its own for the field's response): 2.5 min on 4 vCPUs (Intel Xeon 6975P-C).", "pydefect, finite-size charge corrections, 15 runs: 2 to 4 s each on 4 vCPUs (AMD EPYC), summing to 39 s.", "Its runs, timed or not, include those on the perfect crystal, and any on an element, but not those behind its hull of competing phases."]}}